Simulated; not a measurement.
{"material": "Ag(111) on Li₂O(111) (antifluorite structure)", "family": "metal films on oxides and halides", "design": {"metal": "Ag(111)", "substrate": "Li2O(111)"}, "interface": "Ag(111) on Li₂O(111) (antifluorite structure)", "metal_structure": "fcc", "model": "A clean film on a clean face, at 0 K. It is strained to a common cell with at least six of its atoms to a layer, and never to a smaller one or a multiple of that, even where the two lattices match, so it usually meets the face at many different sites. The work of adhesion is the work to part them, or twice the metal's surface energy if that is less. The contact angle follows from it by the Young–Dupré equation.", "method": "r²SCAN+rVV10 with PAW at 450 eV, in the DFT code. The learned potential PET-MAD searched for the face's reconstruction and the film's placing, and DFT relaxed the lowest that it found, with the ceramic's lower half held and the film's outer layers rigid. There is no dipole correction. Each material's crystal and surface energy, and an insulator's band edges, were calculated once beforehand, and aren't among this design's timed runs.", "check_against_measurements": {"summary": "The work of adhesion was compared with published wetting, mostly read at second hand (Harding 1970, Ogino 1973, Li 1992, Gladkikh 2015, and others). Nearly all is of liquid drops, whose works were divided by 0.78, the median ratio of the liquids' measured tensions to the calculated surface energies. On 46 pairs, changes were 0.73 J/m² off, against 0.84 for predicting none, but changes of substrate alone were no better than predicting none, and Fe, Co and Ni on silica came out about 1 J/m² too low. So the least change is supported only for a change of metal. A single contact angle, fitted to all pairs, does better, at 0.60. Pairs that reacted in the laboratory were left out, though some are allowed here, such as Ti on MgO. The angle was not scored, and the height and the barrier are unchecked. Three pairs that were found later, on Y₂O₃ and BaTiO₃, were missed by 0.4 to 0.6 J/m², and leave those figures nearly as they are. Only 16 of the listed crystals were compared, so the rest are unchecked, as are films of Sb, Bi and compounds.", "properties": {"work of adhesion": {"bar": "missed, with an error in a change of 0.73 J/m² where at most 0.45 was allowed, and 73% of signs right where 80% were needed", "least_change_taken_as_resolved": "0.8 J/m²"}}, "failed": {"a work of adhesion's change between two substrates": "an error in a change of 0.68 J/m², against a bar of 0.45 and 0.60 for predicting no change"}}, "work_of_adhesion_J_per_m2": 0.57, "work_to_part_J_per_m2": 0.57, "work_to_part_before_sides_relax_J_per_m2": 0.59, "work_to_part_by_PET_MAD_J_per_m2": 0.35, "given_back_as_sides_relax_J_per_m2": {"film": 0.01, "ceramic": 0.01}, "contact_angle_degrees": 123, "metal_surface_energy_J_per_m2": 1.24, "ceramic_surface_energy_mean_of_both_faces_J_per_m2": 0.76, "first_layer_above_highest_ceramic_atom_angstrom": 2.6, "first_layer_to_nearest_ceramic_atom": {"Ag–Li": {"least_angstrom": 2.74, "mean_angstrom": 2.88, "film_atoms": 9, "film_atoms_near_the_least": 9, "near_means_within_angstrom": 0.35}, "Ag–O": {"least_angstrom": 3.18, "mean_angstrom": 3.46, "film_atoms": 9, "film_atoms_near_the_least": 4, "near_means_within_angstrom": 0.35}}, "in_the_top_angstrom_of_a_cell_of_the_bare_face": "1 Li and 1 O", "area_angstrom2": 63.1, "film_principal_strains": [-0.0128, -0.0128], "angle_as_laid_between_film_shortest_in_plane_bond_and_face_shortest_repeat_degrees": 19.1, "k_mesh": [4, 4, 1], "electron_barrier_with_HSE06_edges_eV": 4.94, "ceramic_HSE06_gap_on_its_mesh_eV": 6.67, "barrier_range_over_the_middle_atoms_eV": 0.13, "barrier_definition": "The bulk's HSE06 conduction edge, lined up on the electrostatic potential at the slab's middle atoms, less the slab's r²SCAN+rVV10 Fermi level. The range is the span of those atoms' line-ups. That span is between single sites of a thin, relaxed slab, and isn't the mean's error. In 173 test designs the innermost atoms alone moved the mean by at most about 0.25 eV.", "bulk_HSE06_and_r2SCAN_edges_seconds_on_16_CPUs": 6, "structure_relaxed_by_PET_MAD": {"cell_angstrom": [[-1.613, 8.381, 0.0], [-6.452, -5.587, 0.0], [0.0, 0.0, 30.001]], "elements": ["Li", "Li", "Li", "Li", "Li", "Li", "Li", "O", "O", "O", "O", "O", "O", "O", "Li", "Li", "Li", "Li", "Li", "Li", "Li", "Li", "Li", "Li", "Li", "Li", "Li", "Li", "O", "O", "O", "O", "O", "O", "O", "Li", "Li", "Li", "Li", "Li", "Li", "Li", "Li", "Li", "Li", "Li", "Li", "Li", "Li", "O", "O", "O", "O", "O", "O", "O", "Li", "Li", "Li", "Li", "Li", "Li", "Li", "Li", "Li", "Li", "Li", "Li", "Li", "Li", "O", "O", "O", "O", "O", "O", "O", "Li", "Li", "Li", "Li", "Li", "Li", "Li", "Ag", "Ag", "Ag", "Ag", "Ag", "Ag", "Ag", "Ag", "Ag", "Ag", "Ag", "Ag", "Ag", "Ag", "Ag", "Ag", "Ag", "Ag", "Ag", "Ag", "Ag", "Ag", "Ag", "Ag", "Ag", "Ag", "Ag", "Ag", "Ag", "Ag", "Ag", "Ag", "Ag", "Ag", "Ag", "Ag"], "positions_angstrom": [[-3.231, 1.859, 5.5], [-1.618, 4.652, 5.5], [-6.456, 1.859, 5.5], [-1.618, -0.935, 5.5], [-6.456, -3.728, 5.5], [-4.844, -0.935, 5.5], [-4.844, 4.652, 5.5], [-4.842, 0.928, 6.133], [-3.229, 3.721, 6.133], [-1.616, 6.515, 6.133], [-3.229, -1.866, 6.133], [-1.616, 0.928, 6.133], [-6.455, -1.866, 6.133], [-6.455, 3.721, 6.133], [-6.456, -0.002, 6.797], [-4.843, 2.791, 6.797], [-3.23, 5.585, 6.797], [-4.843, -2.796, 6.797], [-3.23, -0.002, 6.797], [-1.618, 2.791, 6.797], [-0.005, -0.002, 6.797], [-4.839, 0.929, 8.118], [-3.226, 3.723, 8.118], [-1.613, 6.516, 8.118], [-3.226, -1.864, 8.118], [-1.613, 0.929, 8.118], [-6.452, -1.864, 8.118], [-6.452, 3.723, 8.118], [-6.45, 0.0, 8.782], [-4.837, 2.794, 8.782], [-3.224, 5.588, 8.782], [-4.837, -2.793, 8.782], [-3.224, 0.0, 8.782], [-1.611, 2.794, 8.782], [-8.062, 2.794, 8.782], [-3.226, 1.862, 9.442], [-1.613, 4.656, 9.442], [-6.452, 1.862, 9.442], [-1.613, -0.931, 9.442], [-6.452, -3.725, 9.442], [-4.839, -0.931, 9.442], [-4.839, 4.656, 9.442], [-6.451, -0.0, 10.759], [-4.84, 2.792, 10.759], [-3.226, 5.588, 10.758], [-4.837, -2.795, 10.759], [-3.225, 0.002, 10.76], [-1.61, 2.794, 10.758], [-0.0, 0.001, 10.759], [-3.222, 1.864, 11.417], [-1.611, 4.657, 11.416], [-6.451, 1.862, 11.419], [-1.611, -0.93, 11.418], [-6.448, -3.725, 11.42], [-4.836, -0.931, 11.416], [-4.836, 4.655, 11.418], [-4.84, 0.929, 12.08], [-3.225, 3.723, 12.069], [-1.615, 6.521, 12.073], [-3.227, -1.861, 12.076], [-1.61, 0.936, 12.079], [-6.445, -1.863, 12.077], [-6.453, 3.721, 12.08], [-3.23, 1.875, 13.416], [-1.619, 4.653, 13.404], [-6.453, 1.851, 13.423], [-1.615, -0.935, 13.416], [-6.448, -3.718, 13.427], [-4.833, -0.931, 13.424], [-4.823, 4.656, 13.41], [-4.84, 0.932, 14.059], [-3.222, 3.726, 14.058], [-1.618, 6.517, 14.062], [-3.218, -1.865, 14.057], [-1.606, 0.939, 14.068], [-6.445, -1.866, 14.061], [-6.449, 3.719, 14.075], [-6.468, -0.026, 14.728], [-4.858, 2.796, 14.732], [-3.217, 5.59, 14.733], [-4.808, -2.806, 14.731], [-3.217, 0.026, 14.724], [-1.612, 2.805, 14.733], [-6.456, -5.584, 14.732], [-5.606, -2.21, 17.336], [-1.259, 1.451, 17.27], [-6.618, 3.378, 17.235], [-3.416, -0.409, 17.418], [-2.315, 7.06, 17.28], [-6.066, 0.602, 17.384], [-4.503, 5.214, 17.32], [-1.798, 4.295, 17.315], [-3.907, 2.413, 17.353], [-6.637, -0.987, 19.753], [-2.319, 2.73, 19.737], [-6.096, -3.792, 19.711], [-4.476, 0.873, 19.778], [-1.784, -0.065, 19.743], [-7.174, 1.813, 19.732], [-3.953, -1.939, 19.765], [-2.872, 5.526, 19.73], [-5.023, 3.659, 19.728], [-1.256, 5.833, 22.148], [-3.406, 3.971, 22.148], [-0.718, 3.039, 22.148], [-5.557, 2.108, 22.148], [-2.869, 1.177, 22.148], [-0.181, 0.246, 22.148], [-5.019, -0.685, 22.148], [-2.331, -1.617, 22.148], [-4.482, -3.479, 22.148], [-5.557, -2.237, 24.501], [-1.256, 1.487, 24.501], [-6.632, 3.35, 24.501], [-3.406, -0.375, 24.501], [-2.331, 7.075, 24.501], [-6.095, 0.556, 24.501], [-4.482, 5.212, 24.501], [-1.794, 4.281, 24.501], [-3.944, 2.419, 24.501]]}, "structure_relaxed_by_DFT": {"cell_angstrom": [[-1.613, 8.381, 0.0], [-6.452, -5.587, 0.0], [0.0, 0.0, 30.001]], "elements": ["Li", "Li", "Li", "Li", "Li", "Li", "Li", "O", "O", "O", "O", "O", "O", "O", "Li", "Li", "Li", "Li", "Li", "Li", "Li", "Li", "Li", "Li", "Li", "Li", "Li", "Li", "O", "O", "O", "O", "O", "O", "O", "Li", "Li", "Li", "Li", "Li", "Li", "Li", "Li", "Li", "Li", "Li", "Li", "Li", "Li", "O", "O", "O", "O", "O", "O", "O", "Li", "Li", "Li", "Li", "Li", "Li", "Li", "Li", "Li", "Li", "Li", "Li", "Li", "Li", "O", "O", "O", "O", "O", "O", "O", "Li", "Li", "Li", "Li", "Li", "Li", "Li", "Ag", "Ag", "Ag", "Ag", "Ag", "Ag", "Ag", "Ag", "Ag", "Ag", "Ag", "Ag", "Ag", "Ag", "Ag", "Ag", "Ag", "Ag", "Ag", "Ag", "Ag", "Ag", "Ag", "Ag", "Ag", "Ag", "Ag", "Ag", "Ag", "Ag", "Ag", "Ag", "Ag", "Ag", "Ag", "Ag"], "positions_angstrom": [[-3.231, 1.859, 5.5], [-1.618, 4.652, 5.5], [-6.456, 1.859, 5.5], [-1.618, -0.935, 5.5], [-6.456, -3.728, 5.5], [-4.844, -0.935, 5.5], [-4.844, 4.652, 5.5], [-4.842, 0.928, 6.133], [-3.229, 3.721, 6.133], [-1.616, 6.515, 6.133], [-3.229, -1.866, 6.133], [-1.616, 0.928, 6.133], [-6.455, -1.866, 6.133], [-6.455, 3.721, 6.133], [-6.456, -0.002, 6.797], [-4.843, 2.791, 6.797], [-3.23, 5.585, 6.797], [-4.843, -2.796, 6.797], [-3.23, -0.002, 6.797], [-1.618, 2.791, 6.797], [-0.005, -0.002, 6.797], [-4.839, 0.929, 8.118], [-3.226, 3.723, 8.118], [-1.613, 6.516, 8.118], [-3.226, -1.864, 8.118], [-1.613, 0.929, 8.118], [-6.452, -1.864, 8.118], [-6.452, 3.723, 8.118], [-6.45, 0.0, 8.782], [-4.837, 2.794, 8.782], [-3.224, 5.588, 8.782], [-4.837, -2.793, 8.782], [-3.224, 0.0, 8.782], [-1.611, 2.794, 8.782], [-8.062, 2.794, 8.782], [-3.226, 1.862, 9.442], [-1.613, 4.656, 9.442], [-6.452, 1.862, 9.442], [-1.613, -0.931, 9.442], [-6.452, -3.725, 9.442], [-4.839, -0.931, 9.442], [-4.839, 4.656, 9.442], [-6.451, 0.0, 10.761], [-4.84, 2.793, 10.761], [-3.226, 5.588, 10.76], [-4.838, -2.795, 10.761], [-3.225, 0.001, 10.762], [-1.611, 2.793, 10.761], [0.0, 0.001, 10.761], [-3.225, 1.863, 11.43], [-1.613, 4.657, 11.429], [-6.453, 1.864, 11.432], [-1.613, -0.929, 11.431], [-6.45, -3.725, 11.434], [-4.838, -0.932, 11.428], [-4.84, 4.654, 11.431], [-4.84, 0.932, 12.08], [-3.226, 3.725, 12.074], [-1.614, 6.521, 12.078], [-3.226, -1.862, 12.078], [-1.611, 0.934, 12.082], [-6.449, -1.864, 12.079], [-6.453, 3.723, 12.084], [-3.229, 1.872, 13.416], [-1.618, 4.654, 13.412], [-6.455, 1.856, 13.426], [-1.614, -0.934, 13.42], [-6.452, -3.72, 13.43], [-4.836, -0.932, 13.416], [-4.828, 4.657, 13.418], [-4.843, 0.931, 14.062], [-3.225, 3.726, 14.067], [-1.619, 6.519, 14.076], [-3.222, -1.863, 14.066], [-1.612, 0.94, 14.082], [-6.447, -1.865, 14.072], [-6.453, 3.72, 14.092], [-6.459, -0.02, 14.722], [-4.849, 2.793, 14.732], [-3.218, 5.588, 14.738], [-4.817, -2.799, 14.73], [-3.227, 0.017, 14.716], [-1.616, 2.804, 14.736], [-6.46, -5.587, 14.739], [-5.606, -2.211, 17.348], [-1.259, 1.445, 17.287], [-6.616, 3.378, 17.254], [-3.413, -0.406, 17.417], [-2.31, 7.056, 17.307], [-6.064, 0.597, 17.389], [-4.5, 5.216, 17.338], [-1.799, 4.29, 17.333], [-3.908, 2.414, 17.368], [-6.637, -0.988, 19.726], [-2.316, 2.727, 19.712], [-6.096, -3.796, 19.688], [-4.475, 0.87, 19.746], [-1.784, -0.068, 19.715], [-7.173, 1.812, 19.704], [-3.954, -1.941, 19.734], [-2.872, 5.524, 19.709], [-5.024, 3.656, 19.704], [-1.256, 5.833, 22.074], [-3.407, 3.97, 22.074], [-0.719, 3.039, 22.074], [-5.557, 2.108, 22.074], [-2.869, 1.177, 22.074], [-0.181, 0.246, 22.074], [-5.02, -0.686, 22.074], [-2.332, -1.617, 22.074], [-4.482, -3.479, 22.074], [-5.557, -2.238, 24.427], [-1.256, 1.487, 24.427], [-6.633, 3.35, 24.427], [-3.407, -0.375, 24.427], [-2.332, 7.074, 24.427], [-6.095, 0.556, 24.427], [-4.482, 5.212, 24.427], [-1.794, 4.281, 24.427], [-3.944, 2.418, 24.427]]}, "run_times": ["search of a film's placings with PET-MAD (120 atoms): 46 s on 16 vCPUs (AMD EPYC).", "r²SCAN+rVV10 relaxation of a slab, 5 runs (36 to 120 atoms): 33 to 471 s each on 16 vCPUs (AMD EPYC, Intel Xeon).", "r²SCAN+rVV10 levels of a slab (120 atoms): 102 s on 16 vCPUs (AMD EPYC)."]}